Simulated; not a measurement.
{"formula": "Sr2Al2Br", "space_group": "R-3m", "property": "electric field gradients and quadrupole couplings", "method": {"name": "r²SCAN+rVV10", "program": "dft", "known_error": "In our tests on 74 crystals, 83 quadrupole couplings of various elements lay typically 10% from the measured ones, and within 25% four times in five, though small ones can be far off."}, "notes": ["The gradients are for atoms at rest. Vzz is the tensor's principal value of largest size. A coupling is the size of eQVzz/h, for the isotope's tabulated quadrupole moment Q (Stone, IAEA, INDC(NDS)-0833, 2021)."], "caution": "Some of these results are doubtful; see the notes after them.", "structure": {"cell": {"a": 4.488, "c": 25.677}, "sites": [["Sr", "6c", 0, 0, 0.4145], ["Al", "6c", 0, 0, 0.1706], ["Br", "3a", 0, 0, 0]], "relaxed_in": "r²SCAN+rVV10", "starting_structure": "a calculated one from the Alexandria database"}, "values": {"sites": {"Sr": {"Vzz_1e21_V_per_m2": 3.07, "asymmetry": 0.0, "isotope": "87Sr", "quadrupole_coupling_size_MHz": 22.7, "highest_NQR_line_MHz": 3.78}, "Al": {"Vzz_1e21_V_per_m2": 0.81, "asymmetry": 0.0, "isotope": "27Al", "quadrupole_coupling_size_MHz": 2.87, "highest_NQR_line_MHz": 0.861}, "Br": {"Vzz_1e21_V_per_m2": -3.89, "asymmetry": 0.0, "Vzz_axis": "along c", "isotope": "79Br", "quadrupole_coupling_size_MHz": 29.1, "highest_NQR_line_MHz": 14.5}}}, "ground_state": {"method": "r²SCAN+rVV10", "program": "dft", "energy_above_hull_meV_per_atom": 0, "magnetic_order": "none"}, "notes_on_the_results": {"notes": ["By Löwdin's projections, Br's p orbital along the axis of Vzz holds 1.79 electrons, and the two across it 1.79 each on average. These counts move charge from anions to cations, so they compare only between sites with like neighbours, and to about 0.03 electron. In our tests an imbalance of under 0.2 electron followed the gradient poorly.", "At Sr and Al, a coarser mesh of k-points may change the gradient by up to a quarter, or by 0.04 × 10²¹ V/m² where it is small."]}, "run_times": {"this_property": ["r²SCAN+rVV10 single point with electric field gradients (5 atoms, 2,916 k-points): 8 s on 16 vCPUs (Intel Xeon).", "r²SCAN+rVV10 single point with electric field gradients (5 atoms, 1,372 k-points): 17 s on 4 vCPUs (Intel Xeon).", "r²SCAN+rVV10 single point (5 atoms, 722 k-points): 12 s on 4 vCPUs (Intel Xeon).", "Together these used 4.1 vCPU-minutes."]}}